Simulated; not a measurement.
{"formula": "NaCd(BF4)F2", "space_group": "C2", "property": "spin–orbit splittings at the band edges", "method": {"name": "r²SCAN with spin–orbit coupling", "program": "dft", "known_error": "In our tests on 11 semiconductors with no atom heavier than tellurium, r²SCAN's split-off energies were typically 5% under the measured ones (in Carrier and Wei, arXiv:cond-mat/0403409), while its gaps are usually too narrow, and its spin splittings have had only one test against measurement (Sakano et al., arXiv:1205.3005)."}, "notes": ["The bands, and so the gap, were made self-consistent with spin–orbit coupling, with no atom moved.", "Coordinates of k are in the reciprocal axes of the conventional cell.", "The remaining notes are on the crystal's structure and ground state.", "The gap of a halide in r²SCAN is typically 25 to 35% too narrow, by our tests."], "values": {"r²SCAN_gap_without_the_coupling_eV": 4.95, "r²SCAN_gap_with_the_coupling_eV": 4.94, "valence_top_at": "near k = (0.49, 0.21, −0.48)", "conduction_bottom_at": "Γ", "valence_spin_splitting_meV": 5, "valence_spin_splitting_coefficient_α_eV_Å": 0.07, "conduction_spin_splitting_meV": 0, "conduction_spin_splitting_coefficient_α_eV_Å": "under 0.05"}, "structure": {"cell": {"a": 4.057, "b": 13.779, "c": 4.162, "beta": 91.54}, "sites": [["Na", "2a", 0, 0, 0], ["Cd", "2b", 0, 0.3584, 0.5], ["B", "2b", 0, 0.6639, 0.5], ["F", "2a", 0, 0.4102, 0], ["F", "2b", 0, 0.9225, 0.5], ["F", "4c", 0.1909, 0.6064, 0.7043], ["F", "4c", 0.2032, 0.7251, 0.3158]], "relaxed_in": "r²SCAN", "starting_structure": "a calculated one from the Alexandria database"}, "ground_state": {"method": "r²SCAN", "program": "dft", "energy_above_hull_meV_per_atom": 66, "magnetic_order": "none"}, "notes_on_the_results": {"notes": ["Without the coupling, neither edge is a threefold level that lies clear of the other bands, so no split-off energy is given.", "Spins at the valence edge: the band's two branches lie 5.3 meV apart. The edge lies 0.138 Å⁻¹ from the zone-boundary point k = (0.5, 0.5, −0.5), where time reversal makes them meet, and under 1 meV higher than the band there. Near that point they part by 2αk, with a linear coefficient α of 0.07 eV Å roughly along [1 0 −3], under 0.05 roughly along [3 0 1], and next to nothing at right angles to both. The edge was found in a direction in which α is under 0.05 eV Å. The spins circle round the point at right angles to k, in Rashba's pattern. Their component along any one axis makes up at most 74% of their squared length, with each direction of k weighted by its splitting squared. Rashba's pattern makes up 94% of the spins' squared length, with the same weights.", "Spins at the conduction edge: the band's two branches lie within 1 meV of each other. Near Γ they have no splitting that is linear in k, or one with a coefficient under 0.05 eV Å. The fit gives about 0.008, which is too small to be resolved here."]}, "run_times": {"this_property": ["r²SCAN+SOC single point with band energies (9 atoms, 72 k-points, with a search for the band edges over many further k-points): 24 s on 16 vCPUs (Intel Xeon)."]}}